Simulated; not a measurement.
{"compound": "C7H21B3ClN5", "formula": "C7H21B3ClN5", "g_per_mol": 243.2, "smiles": "CN(C)B1N(C)B(Cl)N(C)B(N(C)C)N1C", "crystal": "The start is a measured structure (at 193 K, Rodriguez and Borek, 2013, doi:10.1107/S1600536813002420; COD 2237358). As it's used here, it's in P2_1/c and is made of molecules, with 4 C7H21B3ClN5 in a primitive cell.", "method": "Plane-wave PAW DFT in VASP 6.6.1, at 520 eV, without spin–orbit coupling. rev-vdW-DF2 relaxed the crystal, with its cell and in its starting symmetry unless a mode at Γ proved clearly unstable, and the free molecule. r²SCAN-D4, r²SCAN+rVV10 and, in all but the dearest crystals, PBE0-D4 are single points on those structures. The compound is taken to stay this crystal and to evaporate whole: melting, other crystal forms, the loss of a ligand and decomposition weren't calculated, so a value doesn't show that it can be sublimed. Each molecule is in a cube that keeps it over 9 Å from its images, with a dipole correction. The crystal's k-mesh is 2×2×1 for its energies, in a primitive cell of 8.2×10.2×15.1 Å, and repeats over at least 10.5 Å for its relaxation. PBE0's exact exchange is cut off at 7 Å in both phases. No larger or smaller molecule was tried in the vapour. Its vibrations weren't calculated, so it has no vapour pressure, and the crystal's stability is untested.", "known_errors": ["In a check against measurements, rev-vdW-DF2 met our marks for enthalpies and temperatures, but missed our mark for changes between like compounds. They're mostly halides, carbonyls, cyclopentadienyls and β-diketonates, with no amide or alkoxide. Some vibrations, single points and gases' shapes were redone after its first scores.", "On 69 measured crystals the enthalpy's mean error was 13% in rev-vdW-DF2, 13% in r²SCAN-D4, 19% in r²SCAN+rVV10 and 11% in PBE0-D4, with biases of +8%, +3%, +17% and +3%. Part of that is the measurements', as two of one compound differ by 13% on average, in the 39 that have several. In rev-vdW-DF2 the change between 92 like pairs was off by 14 kJ/mol (81% of its mean size), with the right sign in 40 of the 53 changes of 10 kJ/mol or more.", "On 29, the kelvins at which a measured pressure is reached were off by 8%, 12%, 8% and 12%, in that order of methods, and the pressures by a mean 1.0, 1.6, 1.0 and 1.7 powers of ten. For the 16 metal-organics, hypothetical packings included, log10 of the calculated pressure over the measured one averaged +1.2, +1.9, +0.1 and +2.4, and 9 M(acac)3's entropies of sublimation were 12 to 20% too high, which r²SCAN+rVV10's high enthalpies offset.", "Hypothetical packings were off by 24% in 25 enthalpies and 15% in 6 temperatures, in rev-vdW-DF2. The worst temperature, ZrBr4's, was off by -44%.", "A second DFT program, our DFT code, repeated 44 early crystals' static energies on the same structures. It differed by a mean 1.5% in r²SCAN+rVV10, but was always lower in rev-vdW-DF2: by 4 to 7% for compounds with carbon, and by up to 18% for halides.", "In small crystals, 680 eV (six tested) or finer grids (five) moved the static energies by 0.6% at most. Another 3 Å on the least vacuum and the mesh's least repeat (eleven) moved them by up to 0.3%, or 2% in SbI3. A larger cell for the vibrations moved six crystals' entropies by up to 1.6%, and their lowest optical modes by up to 7%, but in 39 whose first cell had forces of over 0.04 eV/Å it moved the entropy by up to 6%, and in 17 of those a low mode by 10 to 58%. ", "For a random 30 early molecules of over 35 atoms, a longer search of the gas's shapes, from another seed, gained at most 0.6 kJ/mol (0.3% of the static energy). "], "spin": {"net_unpaired_electrons": "0", "about": "No other spin of the crystal's own molecule was calculated."}, "sublimation": [{"change": "C7H21B3ClN5, crystal → C7H21B3ClN5, gas", "static_energy_kJ_per_mol": {"rev-vdW-DF2": 116.3, "r²SCAN-D4": 104.1, "r²SCAN+rVV10": 119.3, "PBE0-D4": 95.2, "range": "24.1 kJ/mol, 22% of their mean size"}, "enthalpy_at_298_K_kJ_per_mol_guessed_as_2RT_less": {"rev-vdW-DF2": 111.3, "r²SCAN-D4": 99.1, "r²SCAN+rVV10": 114.4, "PBE0-D4": 90.2, "range": "24.2 kJ/mol, 23% of their mean size"}}], "parts_of_the_first_static_energy_kJ_per_mol": {"parting_the_rigid_molecules_in_rev-vdW-DF2": 118.6, "their_relaxing_in_the_gas_in_rev-vdW-DF2": -2.3, "the_D4_term_of_r²SCAN-D4": 66.5, "the_D4_term_of_PBE0-D4": 109.7}, "in_rev-vdW-DF2": {"mean_bonds_Å": {"measured": {"B–Cl": 1.805, "B–N": 1.437}, "relaxed_crystal": {"B–Cl": 1.812, "B–N": 1.446}, "gas": {"B–Cl": 1.801, "B–N": 1.446}}, "crystal": {"density_g_per_cm3": 1.27, "short_contacts_between_molecules_Å": {"B···H": 2.76, "C···B": 3.46, "C···H": 2.77}, "space_group": "P2_1/c", "hall_symbol": "-P 2ybc", "cell_Å_and_degrees": [8.224, 10.244, 15.121, 90.0, 93.333, 90.0], "fractional_sites": "Cl 0.1195 0.0583 0.2997; N 0.1662 0.8474 0.4153; N 0.2205 0.0699 0.4788; N 0.2932 0.8717 0.5680; N 0.2319 0.6462 0.5080; N 0.3374 0.0948 0.6365; C 0.0801 0.7705 0.3453; C 0.1846 0.2100 0.4708; C 0.4113 0.8153 0.6342; C 0.2008 0.5818 0.5909; C 0.2751 0.5547 0.4400; C 0.3215 0.0582 0.7284; C 0.4297 0.2148 0.6290; B 0.1745 0.9858 0.4065; B 0.2287 0.7864 0.4976; B 0.2832 0.0134 0.5628; H 0.9754 0.8250 0.3160; H 0.0348 0.6794 0.3731; H 0.1591 0.7450 0.2911; H 0.2821 0.2636 0.4392; H 0.0710 0.2255 0.4302; H 0.1695 0.2520 0.5365; H 0.5100 0.8853 0.6504; H 0.4654 0.7265 0.6074; H 0.3568 0.7875 0.6965; H 0.3106 0.5337 0.6222; H 0.1076 0.5046 0.5791; H 0.1540 0.6510 0.6387; H 0.3139 0.6059 0.3811; H 0.1735 0.4881 0.4193; H 0.3783 0.4924 0.4649; H 0.2715 0.1413 0.7652; H 0.4401 0.0317 0.7627; H 0.2365 0.9761 0.7330; H 0.4550 0.2349 0.5598; H 0.3663 0.3002 0.6563; H 0.5488 0.2052 0.6666"}, "gas": {"C7H21B3ClN5": {"search": "The learned potential OrbMol-v2 relaxed 24 shaken starts, with any groups turned, and no other isomer tried. DFT relaxed the shape that it has in the crystal's start, and the potential's lowest. They ended within 0.3 kJ/mol.", "dipole_D": 2.61, "structure_Å": "Cl 0.128 -2.448 2.330; N 0.995 -1.171 0.007; N -0.831 -0.044 1.292; N -0.095 0.876 -0.903; N 1.788 -0.200 -2.190; N -1.891 2.072 0.400; C 2.119 -2.118 0.040; C -1.503 0.119 2.590; C -0.532 1.564 -2.128; C 2.097 -1.404 -2.937; C 2.368 0.993 -2.776; C -1.585 3.434 0.006; C -3.265 1.907 0.836; B 0.079 -1.130 1.103; B 0.917 -0.159 -1.038; B -0.943 0.990 0.271; H 2.456 -2.277 1.072; H 2.957 -1.712 -0.540; H 1.848 -3.104 -0.374; H -2.444 -0.453 2.648; H -0.855 -0.231 3.403; H -1.726 1.180 2.756; H -1.616 1.741 -2.089; H -0.315 0.938 -3.004; H -0.039 2.539 -2.283; H 3.181 -1.636 -2.943; H 1.784 -1.289 -3.994; H 1.560 -2.268 -2.527; H 3.466 0.878 -2.865; H 2.176 1.867 -2.142; H 1.979 1.204 -3.793; H -0.520 3.533 -0.244; H -1.798 4.129 0.841; H -2.182 3.774 -0.864; H -3.491 0.851 1.028; H -3.492 2.486 1.754; H -3.961 2.259 0.049"}}}, "run_times": ["r²SCAN single point on a molecule, to choose its spin, in VASP (37 atoms): 54 s on 16 vCPUs (AMD EPYC).", "rev-vdW-DF2 relaxation of a crystal and its cell in VASP (148 atoms): 446 s on 16 vCPUs (AMD EPYC).", "single points on a crystal, up to r²SCAN+rVV10, in VASP (148 atoms): 272 s on 16 vCPUs (Intel Xeon).", "single points on a crystal, up to PBE0, in VASP (148 atoms): 1,359 s on 16 vCPUs (Intel Xeon).", "rev-vdW-DF2 single point on a molecule in its crystal's shape, in VASP (37 atoms): 116 s on 16 vCPUs (AMD EPYC).", "a search of a molecule's shapes, with the learned potential OrbMol-v2 (37 atoms): 75 s on 8 vCPUs (Intel Xeon).", "rev-vdW-DF2 relaxation of a molecule in VASP, 2 runs (37 atoms): 297 to 500 s each on 16 vCPUs (AMD EPYC).", "single points on a molecule, up to r²SCAN+rVV10, in VASP (37 atoms): 271 s on 16 vCPUs (Intel Xeon).", "single points on a molecule, up to PBE0, in VASP (37 atoms): 475 s on 16 vCPUs (Intel Xeon)."]}